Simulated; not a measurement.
{"formula": "LuYO3", "space_group": "C2", "property": "refractive index and optical absorption", "method": {"name": "r²SCAN by independent particles, moved to HSE06's gap, without excitons, local fields, phonons or spin–orbit coupling", "program": "dft", "known_error": "In our tests on 54 crystals with direct gaps over 1.2 eV, it missed the refractive index measured below the gap by 3% on average, while Abbe numbers were about a quarter too high, and absorption near the edge was often only half the measured."}, "notes": ["r²SCAN puts lutetium's filled 4f level too high, so it may form the valence top here or mix into it, where a real crystal's doesn't.", "The remaining notes are on the crystal's structure and ground state.", "The gap in r²SCAN is typically 20 to 30% too narrow, by our tests."], "structure": {"cell": {"a": 14.822, "b": 10.485, "c": 10.481, "beta": 135}, "sites": [["Lu", "2a", 0, 0, 0], ["Lu", "2a", 0, 0.4987, 0], ["Lu", "4c", 0.2181, 0.4671, 0.9683], ["Lu", "4c", 0.249, 0.2171, 0.2156], ["Lu", "4c", 0.2491, 0.717, 0.2806], ["Y", "2b", 0, 0.4357, 0.5], ["Y", "2b", 0, 0.9343, 0.5], ["Y", "4c", 0.0009, 0.217, 0.7515], ["Y", "4c", 0.0024, 0.7175, 0.7549], ["Y", "4c", 0.2187, 0.9671, 0.4684], ["O", "4c", 0.0994, 0.3477, 0.9925], ["O", "4c", 0.0989, 0.8472, 0.2039], ["O", "4c", 0.101, 0.0886, 0.4936], ["O", "4c", 0.1016, 0.5882, 0.7109], ["O", "4c", 0.1278, 0.5756, 0.2768], ["O", "4c", 0.1299, 0.3566, 0.4793], ["O", "4c", 0.1302, 0.0733, 0.9791], ["O", "4c", 0.1323, 0.8589, 0.785], ["O", "4c", 0.1407, 0.1195, 0.2578], ["O", "4c", 0.1422, 0.8123, 0.5228], ["O", "4c", 0.1442, 0.616, 0.0255], ["O", "4c", 0.1454, 0.316, 0.7663]], "relaxed_in": "r²SCAN", "starting_structure": "a guess, made by putting other elements into another crystal's structure, and relaxing or resizing it with learned potentials"}, "values": {"refractive_index_at_long_wavelengths": 1.91, "electronic_permittivity": 3.64, "refractive_index_at_589_nm": 1.93, "birefringence_at_long_wavelengths": 0.002, "birefringence_at_589_nm": 0.002, "abbe_number": 47, "onset_of_direct_absorption_at_1_per_μm_eV": 5.62, "onset_above_band_gap_eV": 0.05, "onset_of_direct_absorption_at_10_per_μm_eV": 6.53, "direct_absorption_at_589_nm_per_μm": 0, "efficiency_of_an_ideal_solar_cell_0.5_μm_thick_by_direct_absorption_percent": 0.0}, "ground_state": {"method": "r²SCAN", "program": "dft", "energy_above_hull_meV_per_atom": 3, "magnetic_order": "none"}, "notes_on_the_results": {"notes": ["Every transition is moved up by 1.16 eV, which makes the least direct gap 5.57 eV, as in HSE06. That is also its band gap.", "The transition across r²SCAN's least direct gap, at Γ, is allowed: its Kane energy 2|p|²/m is 2.56 eV, as a mean over polarisations. That is summed over the 3 transitions within about 0.03 eV of the lowest.", "The polarisations' onsets lie close together: their spread, from where one reaches 1 per μm to where all do, is 0.03 eV.", "Up to 13 eV, the mean ε₂, smoothed, has peaks of 4.8 at 9.4 eV and 5.0 at 11.5 eV.", "The onsets share the error of HSE06's gap. In our tests on crystals other than halides to which it gave 4 to 6 eV, HSE06 missed 14 measured band gaps by 0.4 eV on average, nearly always too narrow, and 28 edges of absorption by as much, either way."]}, "run_times": {"this_property": ["HSE06 single point (40 atoms, 2×2×2 k-mesh): 38 s on 16 vCPUs (AMD EPYC).", "r²SCAN single point with independent-particle optics, 2 runs (40 atoms, 3×3×3 k-mesh): 58 s (1 k-point for the optics, 150 empty bands) and 29 min (202 empty bands) on 16 vCPUs (AMD EPYC).", "Together these used 8.1 vCPU-hours."]}}